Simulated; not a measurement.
{"formula": "Ba6BiSb2I3", "space_group": "C2/m", "property": "electric field gradients and quadrupole couplings", "method": {"name": "r²SCAN+rVV10", "program": "dft", "known_error": "In our tests on 74 crystals, 83 quadrupole couplings of various elements lay typically 10% from the measured ones, and within 25% four times in five, though small ones can be far off."}, "notes": ["The gradients are for atoms at rest. Vzz is the tensor's principal value of largest size. A coupling is the size of eQVzz/h, for the isotope's tabulated quadrupole moment Q (Stone, IAEA, INDC(NDS)-0833, 2021, and for Bi arXiv:2503.19488). A site's number counts its element's sites in the structure's order. The gradients are calculated with harder PAW data than usual, which can change the gradients at elements other than Bi by about a tenth.", "Spin–orbit coupling is left out, which can move the gradients at and beside Bi, Sb and I. In our tests it moved some heavy elements' by next to nothing, and Bi's in Bi₂Se₃ by over half.", "The remaining notes are on the crystal's structure and ground state.", "The ground state's two gaps alone don't show whether spin–orbit coupling has inverted the bands.", "Without spin–orbit coupling, the gap in r²SCAN+rVV10 of a compound of Pb, Bi or Po can be far wider than the real one, as it is in PbTe and Bi₂Te₃.", "With spin–orbit coupling a gap in r²SCAN+rVV10 is usually too narrow, unless the bands are inverted, so it needn't be nearer the real one than the gap without."], "structure": {"cell": {"a": 21.942, "b": 5.07, "c": 10.054, "beta": 102.57}, "sites": [["Ba", "4i", 0.1611, 0, 0.1019], ["Ba", "4i", 0.1736, 0, 0.5661], ["Ba", "4i", 0.4927, 0, 0.764], ["Bi", "2a", 0, 0, 0], ["Sb", "4i", 0.3331, 0, 0.6661], ["I", "2c", 0, 0, 0.5], ["I", "4i", 0.3336, 0, 0.1669]], "relaxed_in": "r²SCAN+rVV10", "starting_structure": "a calculated one from the Alexandria database"}, "values": {"sites": {"Ba1": {"Vzz_1e21_V_per_m2": 3.98, "asymmetry": 0.1, "isotope": "137Ba", "quadrupole_coupling_size_MHz": 22.7, "highest_NQR_line_MHz": 11.4}, "Ba2": {"Vzz_1e21_V_per_m2": 4.09, "asymmetry": 0.03, "isotope": "137Ba", "quadrupole_coupling_size_MHz": 23.3, "highest_NQR_line_MHz": 11.7}, "Ba3": {"Vzz_1e21_V_per_m2": 3.86, "asymmetry": 0.14, "isotope": "137Ba", "quadrupole_coupling_size_MHz": 22.0, "highest_NQR_line_MHz": 11.0}, "Bi": {"Vzz_1e21_V_per_m2": 11.9, "asymmetry": 0.08, "Vzz_axis": "at 59° to its shortest bond (to Ba)", "isotope": "209Bi", "quadrupole_coupling_size_MHz": 121, "highest_NQR_line_MHz": 20.2}, "Sb": {"Vzz_1e21_V_per_m2": 5.12, "asymmetry": 0.05, "isotope": "121Sb", "quadrupole_coupling_size_MHz": 67.2, "highest_NQR_line_MHz": 20.2}, "I1": {"Vzz_1e21_V_per_m2": -4.57, "asymmetry": 0.11, "isotope": "127I", "quadrupole_coupling_size_MHz": 76.1, "highest_NQR_line_MHz": 22.8}, "I2": {"Vzz_1e21_V_per_m2": -4.74, "asymmetry": 0.05, "isotope": "127I", "quadrupole_coupling_size_MHz": 78.9, "highest_NQR_line_MHz": 23.7}}}, "ground_state": {"method": "r²SCAN+rVV10", "program": "dft", "energy_above_hull_meV_per_atom": 0, "magnetic_order": "none"}, "notes_on_the_results": {"notes": ["By Löwdin's projections, Bi's p orbital along the axis of Vzz holds 1.35 electrons, and the two across it 1.33 each on average. These counts move charge from anions to cations, so they compare only between sites with like neighbours, and to about 0.03 electron. In our tests an imbalance of under 0.2 electron followed the gradient poorly."]}, "run_times": {"this_property": ["r²SCAN+rVV10 single point with electric field gradients (12 atoms, 80 k-points, 800 eV cutoff): 26 s on 16 vCPUs (AMD EPYC).", "r²SCAN+rVV10 single point (12 atoms, 80 k-points): 27 s on 16 vCPUs (Intel Xeon).", "Together these used 14 vCPU-minutes."]}}